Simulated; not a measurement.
{"formula": "Co3Ge2", "space_group": "Cmcm", "property": "relaxed structure and formation energy", "method": {"name": "r²SCAN", "program": "dft", "known_error": "On magnetic metals in our tests, it missed measured formation enthalpies by 0.08 eV per atom and volumes by 2% on average. Its competing phases and elements may have used any of our builds. Put on one zero, their energies agreed within 0.13 meV per atom in nine of ten, but about one magnetic run in fifty ended in another state."}, "notes": ["A learned potential took the relaxation's first steps, and DFT finished it. No distortion of lower symmetry was looked for, except any that an order of spins or orbitals brings, so the crystal may be unstable against one.", "The hull is built from a list of measured and predicted phases of these elements, in the same method. Most of those were relaxed by a learned potential and then loosely by DFT, which in a few left the potential's cell as it was.", "In our tests the cohesive energies of 22 transition metals missed by 0.4 eV per atom on average, and a compound carries its elements' errors in proportion.", "The states at the Fermi level are averaged over about 0.1 eV.", "A label such as Co1 counts that element's sites, in the structure's order.", "The formation energy is relative to ferromagnetic fcc Co (lower in r²SCAN than its usual form) and diamond Ge.", "r²SCAN puts the magnetic metals Cr, Fe and Co too low in energy beside many of their compounds, so one that has been made can seem unstable, most of all where that element is among its competing phases. In our tests, the formation energies of CoSb, Co₂P, Zr₂Co, HfCo₂, FeGe, FeSi and Cr₃Si lay about 0.1 to 0.2 eV per atom above measured ones, but those of Pt's alloys with Cr or Fe (CrPt₃, FePt, FePt₃ and Fe₃Pt) lay about as far below.", "r²SCAN can give a metal moments that are too large, or that the real one lacks, and can choose the wrong order."], "caution": "Some of these results are doubtful; see the notes after them.", "values": {"formation_energy_eV_per_atom": 0.058, "energy_above_hull_meV_per_atom": 142, "cohesive_energy_eV_per_atom": 4.33, "band_gap_eV": 0.0, "states_at_fermi_level_per_eV_per_atom": 0.48, "unenhanced_sommerfeld_coefficient_mJ_per_K2_per_mol_of_atoms": 1.13, "density_g_per_cm3": 8.56, "volume_Å3_per_atom": 12.5, "magnetic_order": "ferrimagnetic", "kind_of_order_is_decided_in_this_method": true, "net_moment_μB_per_formula_unit": 1.36, "dimensions_of_bonding": 3, "is_polar": false, "nearest_neighbours_Å": {"Co–Ge": 2.36}, "neighbours": {"Co1": "5 Ge at 2.36 Å and 6 Co (2 at 2.64, 2 at 2.74 and 2 at 2.92 Å)", "Co2": "5 Ge (3 at 2.39 and 2 at 2.43 Å) and 7 Co at 2.64 to 2.92 Å", "Ge1": "8 Co (4 at 2.36 and 4 at 2.43 Å) [cube]", "Ge2": "7 Co (1 at 2.36 and 6 at 2.39 Å)"}, "shortest_distances_of_other_pairs_Å": {"Ge–Ge": 2.92}, "lowest_mixture_of_other_formulas": [{"formula": "CoGe", "space_group": "Pnma", "share_of_atoms": 0.8, "formation_energy_eV_per_atom": -0.104, "structure_is_by_analogy": true}, {"formula": "Co", "share_of_atoms": 0.2}], "energy_above_that_mixture_meV_per_atom": 142}, "structure": {"cell": {"a": 2.916, "b": 11.761, "c": 7.291}, "sites": [["Co", "4c", 0, 0.471, 0.25], ["Co", "8f", 0, 0.3382, 0.5588], ["Ge", "4a", 0, 0, 0], ["Ge", "4c", 0, 0.2701, 0.25]], "relaxed_in": "r²SCAN", "before_relaxation": {"source": "a calculated one from the Alexandria database", "space_group": "Cmcm", "cell": {"a": 2.888, "b": 11.821, "c": 7.388}, "sites": [["Co", "4c", 0, 0.4721, 0.25], ["Co", "8f", 0, 0.3388, 0.5592], ["Ge", "4a", 0, 0, 0], ["Ge", "4c", 0, 0.2718, 0.25]]}}, "notes_on_the_results": {"notes": ["Another structure of this formula, one from OQMD in space group R-3m, lies 83 meV per atom below the crystal. That structure has a formation energy of −0.025 eV per atom and 13.0 Å³ per atom, and is listed with 10 atoms in its primitive cell. On its own mesh of k-points, that structure's gap is zero in r²SCAN."]}, "run_times": {"relaxation_and_ground_state": ["The learned potential PET-OMat, first guess at the structure, which DFT may not use (10 atoms): 14 s on 4 vCPUs (AMD EPYC).", "r²SCAN single point (10 atoms, 80 k-points, spin-polarised): 4.9 min on 4 vCPUs (Intel Xeon).", "r²SCAN single point, 2 runs (10 atoms, 432 k-points, spin-polarised, light settings): 66 s to 3.0 min each on 16 vCPUs.", "r²SCAN relaxation, 3 runs (spin-polarised): from 35 s (10 atoms, 375 k-points, 6 steps) to 55 s (20 atoms, 180 k-points, 6 steps) on 16 vCPUs, summing to 2.2 min.", "r²SCAN single point (10 atoms, 432 k-points, light settings): 23 s on 4 vCPUs (Intel Xeon).", "r²SCAN single point, 26 runs (spin-polarised): from 6 s (10 atoms, 432 k-points, light settings) to 86 s (20 atoms, 392 k-points) on 16 vCPUs, summing to 10 min.", "r²SCAN single point with band energies (10 atoms, 900 k-points, bands at 343 k-points, spin-polarised): 73 s on 16 vCPUs (Intel Xeon).", "Together these used 5.0 vCPU-hours."]}}